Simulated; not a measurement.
{"formula": "La5Ag2", "space_group": "C2/c", "property": "Bader charges", "method": {"name": "r²SCAN, with Bader's analysis of the density", "program": "our DFT code", "known_error": "In our tests on over 100 crystals, our DFT code's and VASP's mean charges of an element differed by 0.01 e in the median, and by about 0.3 e at most, in perchlorates, where our DFT code's match a calculation with all the electrons."}, "notes": ["Sites are numbered by element in the order of the structure's list, and are given only where an element's atoms differ by 0.05 e or more.", "A Bader charge is not an oxidation state: in a salt it's usually smaller, and in an alloy it also counts how the atoms share the space.", "Our own script averages the atoms' charges, and gives any maximum of the density on a bond between two like atoms of a non-metal or metalloid to those atoms.", "Electrons between the atoms, as in an electride, count as an atom's unless the density has a maximum there."], "structure": {"cell": {"a": 17.916, "b": 7.207, "c": 7.204, "beta": 94.39}, "sites": [["La", "4e", 0, 0.0419, 0.25], ["La", "8f", 0.0887, 0.378, 0.976], ["La", "8f", 0.2258, 0.0575, 0.2946], ["Ag", "8f", 0.1125, 0.2125, 0.5565]], "relaxed_in": "r²SCAN", "starting_structure": "a calculated one from the Alexandria database"}, "values": {"mean_charges_e": {"La": 0.75, "Ag": -1.86}, "charges_of_unlike_sites_e": {"La1": 0.86, "La2": 0.77, "La3": 0.66}, "mean_basin_volumes_Å3": {"La": 32.0, "Ag": 35.9}}, "ground_state": {"method": "r²SCAN", "program": "our DFT code", "energy_above_hull_meV_per_atom": 42, "magnetic_order": "none"}, "run_times": {"this_property": ["Our DFT code, r²SCAN single point with Bader charges (14 atoms, 192 k-points): 34 s on 16 vCPUs (Intel Xeon)."]}}